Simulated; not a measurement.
{"formula": "MnFeCoSi", "space_group": "F-43m", "property": "orbital make-up of the electronic states", "method": {"name": "r²SCAN, with Löwdin's projections of the states", "program": "our DFT code", "known_error": "In our tests on 61 crystals, our DFT code and VASP agreed within 0.05 eV on a centre and 1 point on a share nine times in ten, but another choice of orbitals often changes a share by 10 to 60% of itself, and typically moves a centre by 0.1 eV, or by 0.3 for an early metal's d and 0.7 for a metal's p."}, "notes": ["Our DFT code projects the states on free atoms' orbitals, made orthogonal by Löwdin's method, and our own script averages over energy, so counts and shares are approximate.", "A shell's centre is the mean energy of the middle 80% of its filled states, over all its element's atoms, and its marks are the means around their 10% and 90% points. Its count includes its share of the bonds, so a formally empty shell has one too.", "Energies are from the Fermi level, and states are counted down to −12 eV, or −17 for Si 3p. A shell may have gaps between its marks, so its centre is a mean and needn't be a level. Weight in a distant band can pull a mark far out, and the centre too.", "Densities of states are of both spins, and are converged to about 5%, except beside narrow peaks and in dips. Those at the Fermi level are averaged over about 0.1 eV, so beside a steep edge they take in its tail.", "The rest of the states lies in shells that aren't named, such as most elements' outer s, or in no orbital, as between the atoms. Most metals' empty p shells aren't projected on, so their neighbours' counts and shares take in part of that weight.", "The remaining notes are on the crystal's structure and ground state.", "A crystal with this formula and space group has been made, but this one began from another, predicted structure, and needn't have the same arrangement of atoms.", "r²SCAN puts the magnetic metals Cr, Fe and Co too low in energy beside many of their compounds, so one that has been made can seem unstable, most of all where that element is among its competing phases.", "r²SCAN can give a metal moments that are too large, or that the real one lacks, and can choose the wrong order."], "caution": "The crystal's structure or ground state is in some doubt; see the notes after the results.", "structure": {"cell": {"a": 5.645}, "sites": [["Mn", "4a", 0, 0, 0], ["Fe", "4c", 0.25, 0.25, 0.25], ["Co", "4b", 0.5, 0.5, 0.5], ["Si", "4d", 0.75, 0.75, 0.75]], "relaxed_in": "r²SCAN", "starting_structure": "a calculated one from the Open Quantum Materials Database"}, "values": {"filled_shells": {"Mn 3d": {"electrons_per_atom": 6.0, "centre_eV": -2.16, "lower_mark_eV": -4.9, "upper_mark_eV": -0.4}, "Fe 3d": {"electrons_per_atom": 6.8, "centre_eV": -2.73, "lower_mark_eV": -4.9, "upper_mark_eV": -0.9}, "Co 3d": {"electrons_per_atom": 7.9, "centre_eV": -2.6, "lower_mark_eV": -4.7, "upper_mark_eV": -0.9}, "Si 3p": {"electrons_per_atom": 3.2, "centre_eV": -4.75, "lower_mark_eV": -6.8, "upper_mark_eV": -2.0}}, "states_at_the_fermi_level_per_eV_per_atom": 0.65, "mean_states_per_eV_per_atom_in_ranges_from_the_fermi_level": {"−1.5 to 0 eV": 0.92, "−0.3 to 0 eV": 0.86, "0 to 0.3 eV": 0.75, "0 to 1.5 eV": 0.6}, "shares_at_the_fermi_level_percent": {"Mn 3d": 44, "Co 3d": 27, "Fe 3d": 12, "Si 3p": 8, "the rest": 9}, "states_at_the_fermi_level_per_eV_per_atom_of_its_element": {"Mn 3d": 1.14, "Fe 3d": 0.31, "Co 3d": 0.71, "Si 3p": 0.21}}, "ground_state": {"method": "r²SCAN", "program": "our DFT code", "energy_above_hull_meV_per_atom": 160, "magnetic_order": "ferromagnetic"}, "notes_on_the_results": {"notes": ["Within 1.5 eV of the Fermi level the density of states, per eV and atom and averaged over about 0.1 eV, is highest (1.37) at −1.20 eV. It stays above half of that from −2.93 to −0.98 eV, which reaches beyond those 1.5 eV. Within 1.5 eV of the Fermi level it is lowest (0.24) at +0.75 eV.", "The remaining notes are on the crystal's structure and ground state.", "Another structure of this formula, one from OQMD in space group F-43m too but with its atoms arranged differently, lies 90 meV per atom below the crystal."]}, "run_times": {"this_property": ["Our DFT code, r²SCAN single point with density of states (4 atoms, 11×11×11 k-mesh, 20×20×20 k-mesh for the density of states, spin-polarised): 52 s on 4 vCPUs (AMD EPYC)."]}}